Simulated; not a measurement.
{"formula": "LaSc2S4", "space_group": "Cmcm", "property": "band gap", "method": {"name": "HSE06, without phonons or spin–orbit coupling", "program": "dft", "known_error": "In our tests HSE06 closed several narrow gaps, of up to 0.3 eV, and an optical one of 0.75 eV. A zero can also be false where the real crystal has a lower symmetry."}, "notes": ["The calculation keeps the crystal's symmetry, so it could miss a gap that needs orbitals or charges to order, or atoms to pair."], "structure": {"cell": {"a": 3.813, "b": 12.258, "c": 12.746}, "sites": [["La", "4c", 0, 0.1183, 0.25], ["Sc", "8f", 0, 0.3709, 0.0623], ["S", "4a", 0, 0, 0], ["S", "4c", 0, 0.4435, 0.25], ["S", "8f", 0, 0.2684, 0.6141]], "relaxed_in": "r²SCAN", "starting_structure": "a calculated one from the Alexandria database"}, "values": {"band_gap_eV": 0.0}, "ground_state": {"method": "r²SCAN", "program": "dft", "energy_above_hull_meV_per_atom": 3, "band_gap_eV": 0.0, "magnetic_order": "none"}, "run_times": {"this_property": ["HSE06 single point with band energies (14 atoms, 96 k-points, bands at 3 k-points): 4.4 min on 16 vCPUs (AMD EPYC)."]}}